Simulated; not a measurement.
{"formula": "Co2AuSe4", "space_group": "Fd-3m", "property": "relaxed structure and formation energy", "method": {"name": "r²SCAN", "program": "dft", "known_error": "On compounds other than oxides and halides in our tests, it missed measured formation enthalpies by 0.06 eV per atom and volumes by 1.6% on average. Its competing phases and elements may have used any of our builds. Put on one zero, their energies agreed within 0.13 meV per atom in nine of ten, but about one magnetic run in fifty ended in another state."}, "notes": ["A learned potential took the relaxation's first steps, and DFT finished it. No distortion of lower symmetry was looked for, except any that an order of spins or orbitals brings, so the crystal may be unstable against one.", "The values with spin–orbit coupling rest on a further run, with no atom moved. All the others leave it out.", "The hull is built from a list of measured and predicted phases of these elements, in the same method. Most of those were relaxed by a learned potential and then loosely by DFT, which in a few left the potential's cell as it was.", "In our tests the cohesive energies of 22 transition metals missed by 0.4 eV per atom on average, and a compound carries its elements' errors in proportion.", "The states at the Fermi level are averaged over about 0.1 eV.", "The formation energy is relative to ferromagnetic fcc Co (lower in r²SCAN than its usual form), fcc Au and trigonal Se.", "Our list of phases has no other structure of this formula, so none was compared."], "values": {"formation_energy_eV_per_atom": -0.271, "energy_above_hull_meV_per_atom": 22, "cohesive_energy_eV_per_atom": 3.55, "band_gap_eV": 0.0, "states_at_fermi_level_per_eV_per_atom": 0.4, "unenhanced_sommerfeld_coefficient_mJ_per_K2_per_mol_of_atoms": 0.95, "density_g_per_cm3": 7.92, "volume_Å3_per_atom": 18.89, "magnetic_order": "none", "formation_energy_with_spin_orbit_eV_per_atom": -0.274, "band_gap_with_spin_orbit_eV": 0.0, "states_at_fermi_level_with_spin_orbit_per_eV_per_atom": 0.41, "dimensions_of_bonding": 3, "is_polar": false, "nearest_neighbours_Å": {"Co–Se": 2.39, "Au–Se": 2.51}, "neighbours": {"Au": "4 Se at 2.51 Å [AuSe₄ tetrahedron]", "Co": "6 Se at 2.39 Å [CoSe₆ octahedron, angles 81 to 99°]", "Se": "3 Co at 2.39 Å and 1 Au at 2.51 Å"}, "shortest_distances_of_other_pairs_Å": {"Co–Co": 3.6}, "lowest_mixture_of_other_formulas": [{"formula": "CoAuSe2", "space_group": "P2_1/m", "share_of_atoms": 0.571, "formation_energy_eV_per_atom": -0.261, "structure_is_from": "Alexandria"}, {"formula": "CoSe2", "space_group": "Pnnm", "share_of_atoms": 0.429, "formation_energy_eV_per_atom": -0.335, "structure_is_from": "the Materials Project"}], "energy_above_that_mixture_meV_per_atom": 22}, "structure": {"origin_choice": 2, "cell": {"a": 10.189}, "sites": [["Au", "8a", 0.125, 0.125, 0.125], ["Co", "16d", 0.5, 0.5, 0.5], ["Se", "32e", 0.2672, 0.2672, 0.2672]], "relaxed_in": "r²SCAN", "before_relaxation": {"source": "a guess, made by putting other elements into a structure that a learned potential had relaxed, and scaling its cell", "space_group": "Fd-3m", "origin_choice": 2, "cell": {"a": 10.284}, "sites": [["Au", "8a", 0.125, 0.125, 0.125], ["Co", "16d", 0.5, 0.5, 0.5], ["Se", "32e", 0.2687, 0.2687, 0.2687]]}}, "notes_on_the_results": {"notes": ["Through its 4 Se, Au shares corners with 12 Co. Through its 6 Se, Co shares edges with 6 Co, and corners with 6 Au.", "No lower state came from starting with parallel or opposed spins."]}, "run_times": {"relaxation_and_ground_state": ["The learned potential PET-OMat, first guess at the structure, which DFT may not use (14 atoms): 8 s on 4 vCPUs (AMD EPYC).", "r²SCAN single point, 6 runs (14 atoms): from 14 s (6×6×6 k-mesh, light settings) to 36 s (6×6×6 k-mesh, spin-polarised, light settings) on 4 vCPUs (Intel Xeon), summing to 2.5 min.", "r²SCAN single point, 6 runs (spin-polarised, light settings): from 24 s (14 atoms, 6×6×6 k-mesh) to 96 s (28 atoms, 108 k-points) on 16 vCPUs (Intel Xeon), summing to 5.9 min.", "r²SCAN relaxation (14 atoms, 6×6×6 k-mesh, 5 steps): 11 s on 16 vCPUs (Intel Xeon).", "r²SCAN single point with band energies (14 atoms, 6×6×6 k-mesh, bands at 47 k-points): 14 s on 16 vCPUs (Intel Xeon).", "r²SCAN single point with density of states (14 atoms, 4×4×4 k-mesh, 8×8×8 k-mesh for the density of states): 20 s on 4 vCPUs (Intel Xeon).", "r²SCAN+SOC single point with density of states (14 atoms, 4×4×4 k-mesh, 8×8×8 k-mesh for the density of states): 24 s on 16 vCPUs (Intel Xeon).", "Together these used 2.0 vCPU-hours."]}}